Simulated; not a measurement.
{"material": "amorphous SiO₂/largely crystalline HfO₂ with an oxide layer of 50% Hg and 50% Sc", "family": "dipole layers between amorphous silica and largely crystalline hafnia", "design": {"dopant": "Sc", "codopant": "Hg", "share": 50}, "added_cations_1e14_per_cm2": {"Hg": 3.63, "Sc": 3.63}, "method": "Learned potentials made this structure. NEP89 quenched the two films, and PET-MAD relaxed them, and then, with every mass set to 25 u, melted the middle of the stack at 5000 K, held it at 3200 K for 4.5 ps, cooled it to 1400 K in 9 ps and then to 100 K, and relaxed it. r²SCAN at 500 eV (PAW, Γ point, dipole correction) then relaxed it for up to 12 steps, towards 0.12 eV/Å. Atoms tagged 0 stayed where the potentials put them, and those tagged 2 moved as one body. The undoped stacks' and crystalline oxides' values were calculated beforehand in the DFT code, with the same PAW files. A threshold shift is the vacuum step of a blank, which is the same stack with a layer of HfO₂, less this stack's.", "check_against_measurements": "This method missed its check: for six elements, differences between mean shifts were 0.32 V off, where 0.25 was allowed and predicting no change gives 0.44. That supports a large change's direction, and not its size. The other quantities are unchecked. No measured shift was compared for Hg. Measured with Sc alone, in other stacks: −0.05 V for a whole film of its oxide, with fixed charge taken out (Adachi et al., ECS Transactions 11(4), 157, 2007).", "limits": "There is no silicon channel, gate metal or fixed charge, and the layer was put at the interface by hand. The potentials have no explicit long-range electrostatics. PET-MAD's energies favour large dipoles more than r²SCAN's do, so it probably exaggerates differences between layers. The slab's free faces can set its gap. The melt's height is fixed by an assumed volume for each oxide, which the added thickness mostly repeats.", "note": "This is one small glass. Its step scatters from glass to glass by 0.6 to 1.2 V, depending on the layer, so only the mean of many is a prediction. A state's shares are as the DFT code divides it among the atoms, and another division would give other shares.", "zero_of_the_shifts": "The blank only adds HfO₂ to HfO₂, which should shift nothing, yet its vacuum step lies 0.26 ± 0.05 V from that of the stack with no layer, for an unknown cause. So the zero of these shifts is unsure by about that much, and those from the blank were mostly more negative than the measured ones.", "r2SCAN": {"vacuum_step_hafnia_less_silica_eV": -0.598, "slab_gap_eV": 3.153, "highest_filled_state_shares": {"O": 0.87, "Si": 0.0, "Hf": 0.04, "Hg": 0.09, "Sc": 0.0}, "lowest_empty_state_shares": {"O": 0.51, "Si": 0.01, "Hf": 0.07, "Hg": 0.33, "Sc": 0.08}, "threshold_shift_V": -0.353, "largest_force_left_eV_per_angstrom": 0.055, "dopants": {"Hg": {"effective_coordination_number": 2.82, "oxygen_bond_angstrom": 2.105, "share_of_its_oxygens_on_Si": 0.27, "share_of_its_oxygens_on_Hf": 0.73}, "Sc": {"effective_coordination_number": 4.28, "oxygen_bond_angstrom": 2.025, "share_of_its_oxygens_on_Si": 0.38, "share_of_its_oxygens_on_Hf": 0.69}}, "Si_O_Si_bridges": 42, "oxygens_on_one_Si": 12, "O_O_bonds": 0}, "structure_from_the_learned_potentials": {"cell_angstrom": [10.5, 10.5, 29.0], "elements": "O O O O Si O O Si O O O Si O O Si O O Si O O O O O O O O O O Si O Si O Si O O Si O Si O O O O Si O Si O O Si O O Si Si Si O O Si O O O O O Si Si O Si Si O Si Si Si O O O O O O O O O O Hf Hf Hf Hf Hf O Hf O O Hf Hf O O O O O O O O Hf O O O Hf Hf O Hf O O Hf Hf O Hf O O Hf O O O O O O Hf O O Hf Hf Hf O O Hf Hf Hf O Hf O O O O O O O O O Hg O Hg O O Sc O Hg O Hg O Sc Sc O Sc O O O", "tags": "010000101011000010001100101101100111011101101010101010001111111000110110212121212221211122121222221122121221111222212111122112112111222211111221111111111111111111", "positions_angstrom": [[1.927, 1.31, 7.773], [6.496, 9.227, 12.59], [3.949, 4.829, 6.002], [0.362, 1.265, 5.652], [1.901, 1.433, 6.14], [4.692, 8.739, 5.518], [6.416, 4.73, 10.519], [2.369, 4.428, 6.132], [9.58, 1.374, 12.188], [0.579, 6.617, 7.575], [8.916, 4.949, 11.47], [7.643, 5.706, 10.834], [9.398, 4.539, 7.353], [5.057, 4.369, 8.202], [8.849, 8.543, 6.197], [2.846, 0.21, 5.625], [1.017, 9.014, 12.143], [0.757, 1.27, 8.889], [10.086, 7.746, 5.476], [2.122, 8.178, 5.996], [7.627, 0.84, 14.085], [8.979, 8.384, 12.892], [7.41, 8.107, 5.564], [7.438, 3.297, 8.578], [0.557, 5.536, 17.908], [5.612, 6.641, 6.811], [4.883, 7.948, 9.67], [3.936, 8.568, 12.051], [5.364, 5.053, 6.771], [0.474, 3.607, 12.234], [8.092, 1.748, 12.803], [6.166, 9.104, 7.636], [8.04, 3.655, 7.101], [1.665, 1.136, 12.52], [0.306, 4.996, 9.71], [8.798, 7.925, 9.35], [9.86, 1.13, 8.085], [4.168, 3.846, 15.542], [5.236, 2.508, 10.008], [0.73, 2.268, 10.155], [2.357, 2.89, 5.578], [7.916, 8.842, 10.387], [7.703, 8.363, 11.951], [6.804, 4.389, 6.29], [0.526, 1.993, 11.78], [1.598, 4.3, 7.587], [3.626, 6.048, 10.894], [5.981, 8.136, 6.328], [4.724, 0.613, 11.914], [1.528, 5.65, 5.377], [5.707, 1.147, 10.73], [9.491, 1.085, 6.497], [6.037, 3.72, 9.315], [8.904, 10.156, 6.046], [3.611, 9.394, 7.824], [0.962, 7.053, 6.058], [8.203, 3.25, 13.424], [10.266, 7.982, 10.009], [8.166, 6.426, 9.471], [0.912, 10.34, 9.713], [7.115, 1.474, 11.485], [4.991, 9.696, 12.648], [3.669, 7.635, 10.684], [8.875, 8.168, 7.771], [4.966, 9.235, 8.714], [0.256, 5.11, 8.091], [0.683, 6.104, 12.199], [0.033, 4.942, 11.304], [3.306, 9.262, 6.224], [0.97, 8.939, 10.496], [5.481, 0.006, 9.593], [8.444, 2.309, 6.277], [2.403, 6.603, 23.561], [2.333, 8.089, 19.596], [2.399, 1.354, 23.564], [0.283, 8.15, 17.786], [5.901, 9.043, 23.62], [9.431, 5.477, 19.926], [4.148, 1.393, 21.61], [4.292, 9.939, 14.092], [9.402, 5.232, 22.09], [4.151, 2.646, 23.194], [0.652, 7.895, 23.191], [6.026, 4.121, 18.36], [7.65, 7.896, 23.191], [4.514, 2.435, 14.859], [9.485, 4.172, 18.147], [9.332, 0.168, 19.993], [7.65, 1.396, 21.609], [0.652, 2.645, 23.192], [0.529, 1.439, 19.462], [2.402, 9.044, 23.623], [2.162, 0.333, 15.301], [0.653, 4.117, 21.803], [0.647, 1.394, 21.608], [2.402, 3.794, 23.621], [9.4, 6.6, 23.562], [7.648, 6.645, 21.607], [9.307, 2.69, 19.565], [2.25, 9.97, 13.57], [5.9, 6.602, 23.562], [9.402, 3.791, 23.615], [9.286, 7.994, 19.844], [2.404, 10.482, 22.095], [9.27, 9.346, 18.345], [5.901, 1.353, 23.564], [5.901, 5.232, 22.091], [2.451, 0.725, 19.826], [7.671, 0.173, 17.905], [7.559, 6.843, 19.424], [4.312, 1.579, 19.481], [7.651, 9.368, 21.804], [5.901, 10.482, 22.094], [9.402, 9.04, 23.615], [5.902, 3.794, 23.618], [7.657, 1.499, 19.453], [4.149, 6.643, 21.605], [9.593, 3.722, 16.161], [7.645, 8.166, 17.834], [0.242, 0.296, 17.874], [5.817, 5.512, 19.873], [4.151, 4.116, 21.804], [4.151, 7.894, 23.192], [7.548, 2.809, 17.727], [4.754, 0.855, 17.646], [7.652, 2.646, 23.192], [3.798, 7.333, 15.772], [3.919, 6.973, 19.534], [4.151, 9.366, 21.805], [2.403, 5.488, 19.921], [2.327, 4.466, 18.035], [0.552, 6.919, 19.428], [9.403, 10.482, 22.092], [0.655, 9.368, 21.805], [2.402, 5.231, 22.091], [7.651, 4.118, 21.803], [3.955, 3.433, 18.746], [0.987, 3.08, 18.473], [5.884, 0.163, 19.922], [5.652, 7.987, 19.378], [2.716, 3.746, 16.243], [9.402, 1.35, 23.564], [0.65, 6.643, 21.607], [3.529, 6.314, 17.538], [3.805, 5.506, 12.749], [4.096, 9.008, 16.856], [2.058, 9.548, 17.541], [7.706, 5.353, 18.051], [2.126, 8.031, 14.518], [5.948, 9.522, 18.122], [9.428, 6.205, 14.572], [7.611, 1.885, 15.848], [7.107, 6.824, 11.878], [7.548, 6.823, 15.084], [5.385, 4.28, 16.509], [4.043, 0.73, 15.755], [0.165, 7.49, 13.447], [5.65, 7.404, 15.297], [9.645, 4.217, 14.329], [6.072, 2.704, 19.816], [3.95, 5.268, 14.682], [2.321, 8.184, 10.037]]}, "structure_after_r2SCAN": {"cell_angstrom": [10.5, 10.5, 29.0], "elements": "O O O O Si O O Si O O O Si O O Si O O Si O O O O O O O O O O Si O Si O Si O O Si O Si O O O O Si O Si O O Si O O Si Si Si O O Si O O O O O Si Si O Si Si O Si Si Si O O O O O O O O O O Hf Hf Hf Hf Hf O Hf O O Hf Hf O O O O O O O O Hf O O O Hf Hf O Hf O O Hf Hf O Hf O O Hf O O O O O O Hf O O Hf Hf Hf O O Hf Hf Hf O Hf O O O O O O O O O Hg O Hg O O Sc O Hg O Hg O Sc Sc O Sc O O O", "tags": "010000101011000010001100101101100111011101101010101010001111111000110110212121212221211122121222221122121221111222212111122112112111222211111221111111111111111111", "positions_angstrom": [[1.927, 1.31, 7.773], [6.222, 9.224, 12.526], [3.949, 4.829, 6.002], [0.362, 1.265, 5.652], [1.901, 1.433, 6.14], [4.692, 8.739, 5.518], [6.366, 4.668, 10.545], [2.369, 4.428, 6.132], [9.463, 1.396, 12.092], [0.579, 6.617, 7.575], [8.829, 5.077, 11.473], [7.512, 5.739, 10.821], [9.398, 4.539, 7.353], [5.057, 4.369, 8.202], [8.849, 8.543, 6.197], [2.846, 0.21, 5.625], [0.765, 8.992, 12.034], [0.757, 1.27, 8.889], [10.086, 7.746, 5.476], [2.122, 8.178, 5.996], [7.484, 0.819, 13.925], [8.737, 8.515, 12.832], [7.41, 8.107, 5.564], [7.438, 3.297, 8.578], [-0.217, 5.535, 17.629], [5.612, 6.641, 6.811], [4.814, 7.974, 9.682], [3.676, 8.64, 11.976], [5.364, 5.053, 6.771], [0.327, 3.63, 12.189], [7.952, 1.732, 12.664], [6.166, 9.104, 7.636], [8.04, 3.655, 7.101], [1.537, 1.148, 12.424], [0.244, 5.01, 9.706], [8.642, 7.926, 9.328], [9.86, 1.13, 8.085], [3.326, 3.84, 15.29], [5.152, 2.506, 9.934], [0.693, 2.294, 10.116], [2.357, 2.89, 5.578], [7.735, 8.864, 10.319], [7.473, 8.421, 11.89], [6.804, 4.389, 6.29], [0.404, 2.029, 11.723], [1.598, 4.3, 7.587], [3.612, 6.062, 10.796], [5.981, 8.136, 6.328], [4.572, 0.671, 11.838], [1.528, 5.65, 5.377], [5.592, 1.153, 10.673], [9.491, 1.085, 6.497], [6.021, 3.7, 9.306], [8.904, 10.156, 6.046], [3.611, 9.394, 7.824], [0.962, 7.053, 6.058], [7.938, 3.257, 13.187], [10.104, 7.948, 9.988], [7.988, 6.437, 9.429], [0.868, 10.32, 9.67], [7.036, 1.397, 11.339], [4.74, 9.758, 12.6], [3.544, 7.65, 10.619], [8.875, 8.168, 7.771], [4.966, 9.235, 8.714], [0.256, 5.11, 8.091], [0.592, 6.128, 12.202], [-0.067, 4.987, 11.291], [3.306, 9.262, 6.224], [0.828, 8.898, 10.409], [5.421, 0.018, 9.551], [8.444, 2.309, 6.277], [1.577, 6.592, 23.261], [1.55, 8.084, 19.255], [1.573, 1.343, 23.264], [-0.494, 8.152, 17.463], [5.075, 9.032, 23.32], [8.627, 5.467, 19.633], [3.322, 1.382, 21.31], [3.971, 10.034, 14.005], [8.576, 5.221, 21.79], [3.325, 2.635, 22.894], [-0.174, 7.884, 22.892], [5.228, 4.106, 18.074], [6.824, 7.885, 22.892], [3.748, 2.535, 14.457], [8.699, 4.161, 17.938], [8.526, 0.137, 19.685], [6.824, 1.385, 21.309], [-0.175, 2.634, 22.893], [-0.277, 1.398, 19.158], [1.576, 9.033, 23.324], [1.63, 0.228, 15.135], [-0.173, 4.106, 21.504], [-0.179, 1.384, 21.308], [1.575, 3.784, 23.322], [8.574, 6.589, 23.262], [6.822, 6.634, 21.307], [8.499, 2.66, 19.308], [1.952, 9.921, 13.407], [5.073, 6.591, 23.262], [8.575, 3.78, 23.315], [8.5, 7.978, 19.52], [1.577, 10.471, 21.795], [8.475, 9.335, 18.027], [5.075, 1.342, 23.264], [5.075, 5.221, 21.791], [1.643, 0.691, 19.518], [6.879, 0.166, 17.606], [6.76, 6.833, 19.133], [3.501, 1.573, 19.219], [6.825, 9.358, 21.504], [5.075, 10.471, 21.794], [8.576, 9.029, 23.315], [5.076, 3.783, 23.319], [6.85, 1.48, 19.166], [3.323, 6.632, 21.305], [8.933, 3.703, 15.952], [6.846, 8.142, 17.53], [-0.586, 0.313, 17.536], [5.006, 5.496, 19.573], [3.325, 4.106, 21.504], [3.325, 7.883, 22.892], [6.786, 2.813, 17.448], [4.021, 0.887, 17.388], [6.825, 2.635, 22.892], [3.26, 7.246, 15.602], [3.151, 6.974, 19.251], [3.325, 9.356, 21.505], [1.596, 5.496, 19.634], [1.534, 4.438, 17.793], [-0.227, 6.919, 19.13], [8.577, 10.471, 21.792], [-0.171, 9.357, 21.505], [1.575, 5.22, 21.792], [6.824, 4.107, 21.503], [3.148, 3.416, 18.507], [0.186, 3.086, 18.264], [5.076, 0.159, 19.641], [4.904, 7.973, 19.168], [1.924, 3.544, 16.036], [8.575, 1.339, 23.265], [-0.176, 6.632, 21.307], [2.832, 6.198, 17.306], [3.277, 5.515, 12.625], [3.482, 8.87, 16.733], [1.288, 9.497, 17.199], [6.906, 5.341, 17.761], [1.701, 8.011, 14.38], [5.174, 9.49, 17.871], [8.979, 6.228, 14.394], [7.149, 1.87, 15.632], [6.935, 6.864, 11.827], [7.029, 6.72, 14.855], [4.565, 4.257, 16.224], [3.434, 0.917, 15.533], [-0.169, 7.496, 13.406], [5.079, 7.19, 14.967], [9.281, 4.25, 14.19], [5.279, 2.698, 19.518], [2.923, 5.267, 14.533], [2.167, 8.111, 9.96]]}, "run_times": ["melt and quench of 2 cells with the learned potential PET-MAD, 64 runs (162 atoms): 2,800 to 8,957 s each on 4 vCPUs (AMD EPYC, Intel Xeon).", "r²SCAN relaxation, 122 runs (162 atoms): 133 to 1,452 s each on 16 vCPUs (AMD EPYC, Intel Xeon).", "HSE06 single point, 2 runs (162 atoms): 422 to 810 s each on 16 vCPUs (AMD EPYC, Intel Xeon)."]}